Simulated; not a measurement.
{"formula": "LiInSi2O6", "space_group": "C2/c", "property": "Seebeck coefficient against doping and temperature", "of": {"carriers": "electrons"}, "method": {"name": "Boltzmann equation at a constant relaxation time, on r²SCAN's bands with spin–orbit coupling", "program": "The DFT code and BoltzTraP2 26.3.1", "known_error": "In our only tests with gaps over 1 eV in r²SCAN, on three oxides and TiCoSb, whose gaps reach 2.2 eV, it fell short of all 14 measured coefficients, typically by a third."}, "notes": ["BoltzTraP2 interpolated the bands from 175 k-points that symmetry leaves distinct, and misses further points near the edges by about 2 meV.", "Each mass is that of one parabolic band with as many electrons and the same conductivity or Seebeck coefficient.", "The values without an axis are for grains of all orientations side by side. In so low a symmetry the axes are the conductivity's principal ones, which are found anew at each doping and temperature.", "While one sign of carrier conducts, the coefficient depends on how the relaxation time changes with energy, and not on its length. The second set of values has scattering in proportion to the density of states, which in doped crystals missed measurements by more, nearly always falling short, and sometimes had the wrong sign.", "The highest power factor is sought among the dopings of 10¹⁷ to 10²¹ per cm³ that give the coefficient the carriers' own sign, and leave the Fermi level within 0.5 eV of the gap.", "Doping only moves the Fermi level in the static crystal's bands, which is crude at 10²¹ per cm³. Phonon drag and polarons are left out, and whether the crystal can be so doped or so heated isn't calculated.", "The remaining notes are on the crystal's structure and ground state.", "The gap in r²SCAN is typically 20 to 30% too narrow, by our tests."], "caution": "Some of these results are doubtful; see the notes after them.", "values": {"net_doping_per_cm3": [1e+18, 1e+19, 1e+20, 1e+21], "seebeck_coefficient_microvolt_per_K": {"300 K": [-397, -207, -65, null], "600 K": [-487, -292, -120, null], "900 K": [-541, -344, -161, null]}, "seebeck_coefficient_with_scattering_by_density_of_states_microvolt_per_K": {"300 K": [-347, -164, -41, null], "600 K": [-438, -244, -82, null], "900 K": [-490, -294, -117, null]}, "seebeck_coefficient_by_axis_microvolt_per_K": {"best conducting": {"300 K": [-397, -207, -65, null], "600 K": [-488, -292, -120, null], "900 K": [-541, -344, -162, null]}, "second": {"300 K": [-397, -207, -65, null], "600 K": [-487, -292, -120, null], "900 K": [-541, -344, -161, null]}, "third": {"300 K": [-397, -207, -65, null], "600 K": [-487, -292, -120, null], "900 K": [-541, -344, -161, null]}}, "conductivity_over_relaxation_time_1e18_per_ohm_m_s": {"300 K": [0.059, 0.58, 5.5, null], "600 K": [0.057, 0.56, 5.4, null], "900 K": [0.055, 0.55, 5.3, null]}, "conductivity_over_relaxation_time_by_axis_1e18_per_ohm_m_s": {"best conducting": {"300 K": [0.062, 0.62, 5.9, null], "600 K": [0.06, 0.6, 5.8, null], "900 K": [0.058, 0.58, 5.6, null]}, "second": {"300 K": [0.06, 0.6, 5.7, null], "600 K": [0.058, 0.58, 5.6, null], "900 K": [0.056, 0.56, 5.4, null]}, "third": {"300 K": [0.054, 0.53, 5.1, null], "600 K": [0.052, 0.52, 5.0, null], "900 K": [0.05, 0.5, 4.8, null]}}, "fermi_level_above_the_conduction_band_bottom_eV": {"300 K": [-0.05, 0.02, 0.16, null], "600 K": [-0.16, -0.04, 0.14, null], "900 K": [-0.29, -0.11, 0.12, null]}, "conductivity_mass_in_electron_masses": {"300 K": [0.48, 0.48, 0.51, null], "600 K": [0.5, 0.5, 0.52, null], "900 K": [0.51, 0.52, 0.53, null]}, "seebeck_mass_in_electron_masses": {"300 K": [0.47, 0.47, 0.48, null], "600 K": [0.48, 0.48, 0.48, null], "900 K": [0.48, 0.48, 0.49, null]}, "highest_power_factor_over_relaxation_time_1e10_W_per_m_K2_s": {"300 K": 2.8, "600 K": 7.8, "900 K": 14}, "doping_at_that_power_factor_per_cm3": {"300 K": 3e+19, "600 K": 8e+19, "900 K": 1e+20}, "seebeck_coefficient_at_that_power_factor_microvolt_per_K": {"300 K": -130, "600 K": -134, "900 K": -138}, "gap_of_these_bands_eV": 4.58}, "structure": {"cell": {"a": 9.813, "b": 9.103, "c": 5.392, "beta": 110.57}, "sites": [["Li", "4e", 0, 0.242, 0.25], ["In", "4e", 0, 0.8918, 0.25], ["Si", "8f", 0.1979, 0.4151, 0.7192], ["O", "8f", 0.1229, 0.083, 0.1641], ["O", "8f", 0.1267, 0.2569, 0.6304], ["O", "8f", 0.1466, 0.4805, 0.9554]], "relaxed_in": "r²SCAN", "starting_structure": "a measured one from the Crystallography Open Database"}, "ground_state": {"method": "r²SCAN", "program": "dft", "energy_above_hull_meV_per_atom": 0, "magnetic_order": "none"}, "notes_on_the_results": {"notes": ["The bands have a gap of 4.58 eV, against a gap of 4.58 eV without spin–orbit coupling.", "Within 0.3 eV of their bottom, the conduction bands have minima at Γ (one valley).", "A null Seebeck coefficient at one doping is where the Fermi level would lie over 0.5 eV beyond the gap, which wasn't calculated."]}, "run_times": {"this_property": ["r²SCAN+SOC single point with band energies, 3 runs (20 atoms, 45 k-points): from 16 s (bands at 46 k-points) to 35 s (bands at 114 k-points) on 16 vCPUs (AMD EPYC), summing to 68 s.", "BoltzTraP2, band interpolation and Boltzmann transport (20 atoms, 14 bands, 175 irreducible k-points): 6 s on 4 vCPUs (AMD EPYC).", "BoltzTraP2, band interpolation and search for valleys (20 atoms, 14 bands, 175 irreducible k-points): 3 s on 4 vCPUs (AMD EPYC).", "Together these used 19 vCPU-minutes."]}}